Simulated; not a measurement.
{"formula": "CaSb2Te4", "space_group": "R-3m", "property": "large polarons", "method": {"name": "r²SCAN+rVV10, by Fröhlich's model and Feynman's solution of it, from the band masses, the Born charges and the vibrations at Γ, with the response to a field in r²SCAN", "program": "dft", "known_error": "In our tests on six simple semiconductors and halides, the electrons' coupling lay within 20% of the value that follows from measurements in five (listed by Devreese, arXiv:cond-mat/0004497) and was half of it in CuCl (whose measured phonon we took from memory), and holes, edges of d or f bands and compounds of Pb, Bi or Po weren't tested."}, "notes": ["Spin–orbit coupling is left out. Where an edge is made of the levels of Sb or Te, other than s levels, it can change that carrier's mass severalfold, and the other values change with the mass.", "Masses are in electron masses, at the polar phonons' energy from each band edge, and α is the Fröhlich coupling. The model leaves out short-range forces, which can trap a carrier whatever its α.", "The remaining notes are on the crystal's structure and ground state.", "The ground state's two gaps alone don't show whether spin–orbit coupling has inverted the bands.", "Without spin–orbit coupling, a narrow gap in r²SCAN+rVV10 of a compound of Sb, Te, Hg or Tl can be too wide as well as too narrow.", "With spin–orbit coupling a gap in r²SCAN+rVV10 is usually too narrow, unless the bands are inverted, so it needn't be nearer the real one than the gap without."], "caution": "Some of these results are doubtful; see the notes after them.", "structure": {"cell": {"a": 4.341, "c": 42.361}, "sites": [["Ca", "3a", 0, 0, 0], ["Sb", "6c", 0, 0, 0.4254], ["Te", "6c", 0, 0, 0.1309], ["Te", "6c", 0, 0, 0.2885]], "relaxed_in": "r²SCAN+rVV10", "starting_structure": "a calculated one, made by putting other elements into a structure from the Materials Project or the Crystallography Open Database and relaxing it with the learned potential PET-OMat"}, "values": {"electron_frohlich_coupling": 0.454, "electron_polaron_binding_meV": 7.8, "electron_polaron_mass_m_e": 0.18, "hole_frohlich_coupling": 0.585, "hole_polaron_binding_meV": 10, "hole_polaron_mass_m_e": 0.32, "mean_longitudinal_polar_phonon_meV": 17}, "ground_state": {"method": "r²SCAN+rVV10", "program": "dft", "energy_above_hull_meV_per_atom": 39, "magnetic_order": "none"}, "notes_on_the_results": {"notes": ["ε∞ is 17.16 and ε₀ is 52.3, and 1/ε∞ − 1/ε₀, as a mean over directions, is 0.0376. The longitudinal polar modes that screen most lie between 10 and 27 meV.", "Electrons, at Γ: the conductivity mass is 0.16, and α uses ⟨√m⟩² = 0.18. Summed over the polar modes, α is 0.45, and with a mean phonon of 17 meV the length √(ħ/2mω) is 35.4 Å. The polaron is bound by 7.8 meV, and its mass is 0.18. With the band's anisotropy, the coupling is taken to add to the polaron's mass as α = 0.51 would in a round band. By direction and band, the masses run from about 0.12 to 0.46 or more, so one mass stands for them only roughly.", "Holes, at Γ: the conductivity mass is 0.29, and α uses ⟨√m⟩² = 0.29. Summed over the polar modes, α is 0.58, and with a mean phonon of 17 meV the length √(ħ/2mω) is 27.7 Å. The polaron is bound by 10.0 meV, and its mass is 0.32.", "With so narrow a calculated gap, ε∞ and a light band's mass can be far off, and the polarons' values with them.", "Spin–orbit coupling may invert the bands, and these values, which leave it out, could then be far off."]}, "run_times": {"this_property": ["r²SCAN+rVV10 finite-difference Γ-point phonons with their ground state (7 atoms, 196 k-points): 5 s on one H100 GPU.", "r²SCAN DFPT permittivity and Born charges with their ground state (7 atoms, 196 k-points, further k-points of its own for the field's response): 29 s on 16 vCPUs (AMD EPYC).", "r²SCAN+rVV10 single point with band energies (7 atoms, 98 k-points, bands at 56 k-points): 19 s on 4 vCPUs (Intel Xeon 6975P-C).", "Together these used 9.0 vCPU-minutes and 5 s of an H100."]}}